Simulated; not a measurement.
{"formula": "HfZr2Al", "space_group": "P4/mmm", "property": "orbital make-up of the electronic states", "method": {"name": "r²SCAN, with Löwdin's projections of the states", "program": "our DFT code", "known_error": "In our tests on 61 crystals, our DFT code and VASP agreed within 0.05 eV on a centre and 1 point on a share nine times in ten, but another choice of orbitals often changes a share by 10 to 60% of itself, and typically moves a centre by 0.1 eV, or by 0.3 for an early metal's d and 0.7 for a metal's p."}, "notes": ["Our DFT code projects the states on free atoms' orbitals, made orthogonal by Löwdin's method, and our own script averages over energy, so counts and shares are approximate.", "A shell's centre is the mean energy of the middle 80% of its filled states, over all its element's atoms, and its marks are the means around their 10% and 90% points. Its count includes its share of the bonds, so a formally empty shell has one too.", "Energies are from the Fermi level, and states are counted down to −17 eV. A shell may have gaps between its marks, so its centre is a mean and needn't be a level. Weight in a distant band can pull a mark far out, and the centre too.", "Densities of states are of both spins, and are converged to about 5%, except beside narrow peaks and in dips. Those at the Fermi level are averaged over about 0.1 eV, so beside a steep edge they take in its tail.", "The rest of the states lies in shells that aren't named, such as most elements' outer s, or in no orbital, as between the atoms. Most metals' empty p shells aren't projected on, so their neighbours' counts and shares take in part of that weight.", "These states are calculated without spin–orbit coupling, which would split Hf 5d."], "structure": {"cell": {"a": 4.359, "c": 4.357}, "sites": [["Hf", "1a", 0, 0, 0], ["Zr", "2e", 0, 0.5, 0.5], ["Al", "1c", 0.5, 0.5, 0]], "relaxed_in": "r²SCAN", "starting_structure": "a calculated one from the Alexandria database"}, "values": {"filled_shells": {"Hf 5d": {"electrons_per_atom": 3.0, "centre_eV": -1.59, "lower_mark_eV": -3.8, "upper_mark_eV": -0.3}, "Zr 4d": {"electrons_per_atom": 3.2, "centre_eV": -1.59, "lower_mark_eV": -3.7, "upper_mark_eV": -0.3}, "Al 3p": {"electrons_per_atom": 2.4, "centre_eV": -2.38, "lower_mark_eV": -4.2, "upper_mark_eV": -1.0}}, "states_at_the_fermi_level_per_eV_per_atom": 0.72, "mean_states_per_eV_per_atom_in_ranges_from_the_fermi_level": {"−1.5 to 0 eV": 0.87, "−0.3 to 0 eV": 0.85, "0 to 0.3 eV": 0.57, "0 to 1.5 eV": 0.85}, "shares_at_the_fermi_level_percent": {"Zr 4d": 59, "Hf 5d": 24, "Al 3p": 7, "the rest": 10}, "states_at_the_fermi_level_per_eV_per_atom_of_its_element": {"Hf 5d": 0.68, "Zr 4d": 0.85, "Al 3p": 0.21}}, "ground_state": {"method": "r²SCAN", "program": "our DFT code", "energy_above_hull_meV_per_atom": 23, "magnetic_order": "none"}, "notes_on_the_results": {"notes": ["Within 1.5 eV of the Fermi level the density of states, per eV and atom and averaged over about 0.1 eV, is highest (1.53) at +0.85 eV. It stays above half of that from +0.33 to +1.08 eV. Within 1.5 eV of the Fermi level it is lowest (0.11) at +1.40 eV."]}, "run_times": {"this_property": ["Our DFT code, r²SCAN single point with density of states (4 atoms, 8×8×8 k-mesh, 15×15×15 k-mesh for the density of states): 12 s on 4 vCPUs (AMD EPYC)."]}}